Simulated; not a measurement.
{"formula": "CoCrO3", "space_group": "R-3", "property": "electric field gradients and quadrupole couplings", "method": {"name": "r²SCAN+U (U = 2.3 eV on Co and 1 eV on Cr)", "program": "dft", "known_error": "In our tests on 74 crystals, none a known magnet or with a U, 83 quadrupole couplings lay typically 10% from the measured ones, but small ones can be far off, and in four salts with nearly degenerate d orbitals Fe's Mössbauer splittings were mostly 1.6 to 3 times too large."}, "notes": ["The gradients are for atoms at rest. Vzz is the tensor's principal value of largest size. A coupling is the size of eQVzz/h, for the isotope's tabulated quadrupole moment Q (Stone, IAEA, INDC(NDS)-0833, 2021).", "The gradients are those of the magnetic state, whose order, uneven filling of the orbitals or slight distortion can give a site a gradient or an asymmetry that the structure's symmetry forbids. Where it makes a site's atoms differ, the largest is given. An NQR line leaves out the hyperfine field of that order, which would split it.", "The remaining notes are on the crystal's structure and ground state.", "In our tests on oxides, the gap in r²SCAN with a U missed measured ones by 0.5 eV on average, and was about as often too wide as too narrow.", "r²SCAN+U can choose the wrong magnetic order, or give one to a crystal that really has none."], "values": {"sites": {"Co": {"Vzz_1e21_V_per_m2": -0.22, "asymmetry": 0.0, "Vzz_axis": "along c", "isotope": "59Co", "quadrupole_coupling_size_MHz": 2.19, "highest_NQR_line_MHz": 0.47}, "Cr": {"Vzz_1e21_V_per_m2": -0.51, "asymmetry": 0.0, "isotope": "53Cr", "quadrupole_coupling_size_MHz": 1.84, "highest_NQR_line_MHz": 0.921}, "O": {"Vzz_1e21_V_per_m2": -5.91, "asymmetry": 0.14, "isotope": "17O", "quadrupole_coupling_size_MHz": 3.66, "highest_NQR_line_MHz": 1.09}}}, "structure": {"cell": {"a": 4.857, "c": 13.378}, "sites": [["Co", "6c", 0, 0, 0.1559], ["Cr", "6c", 0, 0, 0.3501], ["O", "18f", 0.007, 0.3087, 0.7523]], "relaxed_in": "r²SCAN+U (U = 2.3 eV on Co and 1 eV on Cr)", "starting_structure": "a calculated one from the Open Quantum Materials Database"}, "ground_state": {"method": "r²SCAN+U", "program": "dft", "energy_above_hull_meV_per_atom": 61, "magnetic_order": "antiferromagnetic"}, "notes_on_the_results": {"notes": ["By Löwdin's projections, Co's d orbitals hold 7.25 electrons, and dxy + dx²−y² − (dxz + dyz)/2 − dz² is −0.03, with z along the axis of Vzz. These counts move charge from anions to cations, so they compare only between sites with like neighbours, and to about 0.03 electron. A positive imbalance makes Vzz more positive, but uneven p orbitals, which aren't counted, often outweigh it."]}, "run_times": {"this_property": ["r²SCAN+U single point with electric field gradients (10 atoms, 432 k-points, spin-polarised): 93 s on 4 vCPUs (AMD EPYC).", "r²SCAN+U single point (10 atoms, 432 k-points, spin-polarised): 1.7 min on 4 vCPUs (AMD EPYC).", "Together these used 13 vCPU-minutes."]}}